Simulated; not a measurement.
{"formula": "TbPaGe2O8", "space_group": "I-4m2", "property": "electric field gradients and quadrupole couplings", "method": {"name": "r²SCAN", "program": "our DFT code", "known_error": "In our tests on 74 crystals, 83 quadrupole couplings of various elements lay typically 10% from the measured ones, and within 25% four times in five, though small ones can be far off."}, "notes": ["The gradients are for atoms at rest. Vzz is the tensor's principal value of largest size. A coupling is the size of eQVzz/h, for the isotope's tabulated quadrupole moment Q (Stone, IAEA, INDC(NDS)-0833, 2021). A site's number counts its element's sites in the structure's order. The gradients are calculated with harder PAW data than usual, which can change the gradients at elements other than Pa by about a tenth.", "Spin–orbit coupling is left out, which can move the gradients at and beside Pa. In our tests it moved some heavy elements' by next to nothing, and Bi's in Bi₂Se₃ by over half.", "Any hyperfine field from the 4f moments of Tb is left out.", "The remaining notes are on the crystal's structure and ground state.", "Few compounds of Pa have been made, so a missing competing phase is likelier than usual.", "Tb is calculated as trivalent, with its 4f electrons held in the core, so their moment and levels are left out. Its PAW file is pslibrary's, regenerated with an added f projector that was set by agreement with VASP.", "Tb's filled 4f level can really lie above the anions' bands, and narrow the gap greatly.", "Where empty 5f levels set the gap, that in r²SCAN can be far narrower than a hybrid functional's, and we haven't tested it against measurement.", "With spin–orbit coupling a gap in r²SCAN is usually too narrow, so it needn't be nearer the real one than the gap without.", "The ground state's values with spin–orbit coupling are our DFT code's without it, plus the changes that VASP finds in r²SCAN, since our DFT code can't add it with our PAW files that hold 4f electrons in the core."], "caution": "The crystal's structure or ground state is in some doubt; see the notes after the results.", "structure": {"cell": {"a": 7.039, "c": 6.414}, "sites": [["Tb", "2a", 0, 0, 0], ["Pa", "2c", 0, 0.5, 0.25], ["Ge", "2b", 0, 0, 0.5], ["Ge", "2d", 0, 0.5, 0.75], ["O", "8i", 0.1882, 0, 0.6788], ["O", "8i", 0.319, 0, 0.063]], "relaxed_in": "r²SCAN", "starting_structure": "a calculated one from the Alexandria database"}, "values": {"sites": {"Tb": {"Vzz_1e21_V_per_m2": null}, "Pa": {"Vzz_1e21_V_per_m2": -3.14, "asymmetry": 0.0, "Vzz_axis": "along c"}, "Ge1": {"Vzz_1e21_V_per_m2": -4.85, "asymmetry": 0.0, "isotope": "73Ge", "quadrupole_coupling_size_MHz": 23.0, "highest_NQR_line_MHz": 3.83}, "Ge2": {"Vzz_1e21_V_per_m2": -7.14, "asymmetry": 0.0, "isotope": "73Ge", "quadrupole_coupling_size_MHz": 33.9, "highest_NQR_line_MHz": 5.64}, "O1": {"Vzz_1e21_V_per_m2": 8.87, "asymmetry": 0.13, "isotope": "17O", "quadrupole_coupling_size_MHz": 5.49, "highest_NQR_line_MHz": 1.64}, "O2": {"Vzz_1e21_V_per_m2": 7.61, "asymmetry": 0.23, "isotope": "17O", "quadrupole_coupling_size_MHz": 4.71, "highest_NQR_line_MHz": 1.4}}}, "ground_state": {"method": "r²SCAN", "program": "our DFT code", "energy_above_hull_meV_per_atom": 23, "magnetic_order_without_4f_moments": "none"}, "notes_on_the_results": {"notes": ["In 10²¹ V/m², Vzz comes out as +11.2 (asymmetry 0.00) at Tb. That isn't given as a value, since the 4f electrons are frozen as a round shell, which leaves out their own gradient.", "The remaining notes are on the crystal's structure and ground state.", "The ground state's band edges weren't searched for again with spin–orbit coupling, so its gap with that may be too wide."]}, "run_times": {"this_property": ["Our DFT code, r²SCAN single point with electric field gradients (12 atoms, 256 k-points, 800 eV cutoff): 40 s on 4 vCPUs (Intel Xeon)."]}}